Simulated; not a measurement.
{"formula": "Ti3N", "space_group": "R-3c", "property": "surface energy and work function", "of": {"face": "(0 0 0 1)", "termination": "half a plane of N, with 3 Ti at 1.21 Å beneath it as cut"}, "method": {"name": "r²SCAN on a slab", "program": "dft", "known_error": "In our r²SCAN tests, work functions were 0.2 eV too low on average and up to 0.7 (37 faces of 16 crystals), and five elements' mean surface energies within 21% of measurement; compounds' are untested."}, "notes": ["The surface stress is rough: in our test on one face of a metal, it went from 0.8 to 1.9 N/m with the mesh and the thickness.", "The cut leaves half of one plane on each side, and a face that ends in a whole plane can have very different values.", "The cut breaks 39.5 Ti–Ti (2.94 to 3.00 Å) and 13.2 Ti–N (2.07 Å) bonds per nm², for the two new faces together.", "The slab is bare and stoichiometric. A learned potential (PET-OMat) chose its cut and starting positions, from which r²SCAN relaxed it. A reconstruction may have been missed, and no other thickness was tried."], "caution": "The crystal's structure or ground state is in some doubt; see the notes after the results.", "values": {"surface_energy_J_per_m2": 2.69, "work_function_eV": 4.62, "tensile_surface_stress_averaged_over_directions_N_per_m": 0.9, "outer_atoms_move_out_from_slab_middle_A": {"N": -0.28}}, "structure": {"cell": {"a": 5.131, "c": 14.483}, "sites": [["Ti", "18e", 0.3463, 0, 0.25], ["N", "6b", 0, 0, 0]], "relaxed_in": "r²SCAN", "starting_structure": "a calculated one, made by putting other elements into a structure from the Materials Project or the Crystallography Open Database and relaxing it with the learned potential PET-OMat", "slab": {"atoms": 48, "thickness_A": 14.5, "surface_cell": {"a": 5.13, "b": 8.89, "gamma": 90.0}}}, "ground_state": {"method": "r²SCAN", "program": "dft", "energy_above_hull_meV_per_atom": 27, "magnetic_order": "none"}, "notes_on_the_results": {"notes": ["Another cut of this face gives 2.7 J/m², as the mean of its two sides.", "The remaining notes are on the crystal's structure and ground state.", "Another structure of this formula, one from Alexandria in space group P6_322, lies 13 meV per atom below the crystal."]}, "run_times": {"this_property": ["The learned potential PET-OMat, first guess at the structure, which DFT may not use (8 atoms): 10 s on 4 vCPUs (AMD EPYC).", "The learned potential PET-OMat, screening and relaxations of candidate slabs, 3 runs (at most 112 atoms): from 33 s (1 face) to 2.9 min (13 faces) on 16 vCPUs (AMD EPYC), summing to 4.1 min.", "r²SCAN relaxation in a fixed cell, 3 runs (cell with vacuum): from 60 s (56 atoms, 24 k-points, 7 steps) to 2.9 min (80 atoms, 20 k-points, 7 steps) on 16 vCPUs (AMD EPYC), summing to 5.5 min.", "r²SCAN single point, 3 runs: from 96 s (16 atoms, 1,015 k-points) to 2.3 min (40 atoms, 70 k-points, cell with vacuum) on 16 vCPUs (AMD EPYC), summing to 6.2 min.", "r²SCAN single point, 3 runs: from 70 s (8 atoms, 1,936 k-points) to 4.2 min (56 atoms, 44 k-points, cell with vacuum) on 4 vCPUs (Intel Xeon), summing to 8.9 min.", "r²SCAN relaxation in a fixed cell (24 atoms, 64 k-points, cell with vacuum, 5 steps): 58 s on 16 vCPUs (Intel Xeon).", "r²SCAN relaxation in a fixed cell (48 atoms, 40 k-points, cell with vacuum, 6 steps): 6 s on one H100 GPU.", "r²SCAN single point, 2 runs: 21 s (8 atoms, 1,694 k-points) and 92 s (24 atoms, 121 k-points, cell with vacuum) on 4 vCPUs.", "r²SCAN single point (48 atoms, 77 k-points, cell with vacuum): 77 s on 16 vCPUs (AMD EPYC).", "r²SCAN single point (16 atoms, 1,078 k-points): 4 s on one H100 GPU.", "Together these used 5.5 vCPU-hours and 10 s of an H100.", "These runs were for 5 cuts of its faces together."]}}